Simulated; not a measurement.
{"formula": "PdPt5Te12", "space_group": "C2/m", "property": "Bader charges", "method": {"name": "r²SCAN+rVV10, with Bader's analysis of the density", "program": "our DFT code", "known_error": "In our tests on over 100 crystals, our DFT code's and VASP's mean charges of an element differed by 0.01 e in the median, and by about 0.3 e at most, in perchlorates, where our DFT code's match a calculation with all the electrons."}, "notes": ["Sites are numbered by element in the order of the structure's list, and are given only where an element's atoms differ by 0.05 e or more.", "A Bader charge is not an oxidation state: in a salt it's usually smaller, and in an alloy it also counts how the atoms share the space.", "Our own script averages the atoms' charges, and gives any maximum of the density on a bond between two like atoms of a non-metal or metalloid to those atoms.", "Electrons between the atoms, as in an electride, count as an atom's unless the density has a maximum there.", "The values leave out spin–orbit coupling."], "values": {"mean_charges_e": {"Pd": -0.15, "Pt": -0.44, "Te": 0.19}, "charges_of_unlike_sites_e": {"Te1": 0.24, "Te2": 0.16, "Te3": 0.23, "Te4": 0.16}, "mean_basin_volumes_Å3": {"Pd": 18.0, "Pt": 20.7, "Te": 29.1}}, "structure": {"cell": {"a": 6.926, "b": 11.992, "c": 11.566, "beta": 101.45}, "sites": [["Pd", "2a", 0, 0, 0], ["Pt", "2d", 0, 0.5, 0.5], ["Pt", "4g", 0, 0.3334, 0], ["Pt", "4h", 0, 0.1666, 0.5], ["Te", "4i", 0.1271, 0, 0.3788], ["Te", "4i", 0.2943, 0, 0.8772], ["Te", "8j", 0.126, 0.3331, 0.3777], ["Te", "8j", 0.2082, 0.1676, 0.123]], "relaxed_in": "r²SCAN+rVV10", "starting_structure": "a calculated one from the Alexandria database"}, "ground_state": {"method": "r²SCAN+rVV10", "program": "our DFT code", "energy_above_hull_meV_per_atom": 16, "magnetic_order": "none"}, "run_times": {"this_property": ["Our DFT code, r²SCAN+rVV10 single point with Bader charges (18 atoms, 196 k-points): 46 s on 16 vCPUs (Intel Xeon)."]}}